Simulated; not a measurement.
{"material": "ZrO2 with Sn on 3.12% of the cation sites, stress-free", "series": ["ZrO2 with 1 X on cation sites, in a cell of 32 formula units, stress-free: the element X changes", "ZrO2 with n Sn on cation sites, in a cell of 32 formula units, stress-free: the number n changes"], "method": "Plane-wave PAW DFT in our DFT code, with static nuclei, in a neutral periodic cell of 32 formula units, Zr31SnO64. Structures were searched with the learned potential PET-MAD, which also proposed the steps, and relaxed on r²SCAN+rVV10's forces at the k-point (¼, ¼, ¼). Values in r²SCAN, PBEsol and LDA are each relaxed again in that functional, on its own lattice, and HSE06's are single points on the r²SCAN+rVV10 structures. Energies, gaps and charges are taken on four k-points that include Γ, after a search for lower electronic states, which also tries spin in the main method, and in the others if the gap is narrow. A gap is between the last filled and the first empty level there, a defect's included. The smooth cutoff is centred at 570 eV, or 510 eV in HSE06. The cell's edges are free and its angles held, but for the monoclinic phase's own. The polar phase's long axis is a, its polar and spacer layers alternate along b, and its polar axis is c. Space groups are those of the pure oxides. Each phase was tested for a plateau by relaxing its atoms further, towards 0.001 eV/Å, and then its cell if they moved, and any fall of over 0.5 meV per formula unit was kept. The cations are in one fixed quasi-random arrangement. Coordinations are Hoppe's effective ones, with their weighted bond lengths. The search for the tetragonal phase leans against forms in which Hf and Zr lose their eighth bond, and of two searches for a sevenfold phase, one that keeps it whole is preferred to one that half collapses. Two cells' levels are lined up by the mean electrostatic potential at their O atoms. There is no vibrational, surface or interface energy.", "known_errors": ["The checks against measurements give mean differences, for r²SCAN+rVV10 unless another method is named. Our marks were set beforehand. A value's is in brackets, and changes between compositions or stresses have to be within 50% of their size, with 80% going the right way.", "The polar phase's lattice constants, against measured ones of HfO2 with Ce, Y or Zr and of ZrO2: 0.6% off on 16 values (mark 1%). This met our marks.", "The HSE06 gap, against a film of Hf0.5Zr0.5O2: 6% too high on 1 value (mark 10%). This met our marks.", "The tetragonal phase's energy over the monoclinic's at 0 K, against the heats of that change in hot HfO2 and ZrO2: 28% too high on 2 values (mark 30%); the change is 98% off. This missed our marks.", "Whether the dopants with which one lab found a high remanent polarisation (Y, La, Sr, Ba, Nd, Sm and Er) favour polar over monoclinic HfO2, at 6.25%, more than those with a low one (Al, Ga, In, Mg, Co and Ni): 42 of 42 pairs go the right way. This met our marks. The order within either group wasn't tested.", "Which way HfO2's phases move with more Y, Sr, Ba, Mg or Ce, against experiment: 5 of 6 go the right way. This met our marks. The wrong one is Mg's.", "Other dopants weren't checked, nor the effects of vacancies or strain.", "VASP's r²SCAN+rVV10 differs by 6% on 23 energies (of 36 meV per formula unit on average).", "In undoped crystals, on 33 energies (of 47 meV per formula unit on average), the differences from the RPA are 6% for r²SCAN+rVV10, 33% for r²SCAN, 13% for PBEsol, 35% for LDA and 50% for HSE06.", "A doped cell's stress-free phases are searched twice, the second time harder. So a lower form may remain.", "Another quasi-random arrangement of the dopants changed 84 energies between phases by 24% on average, and 28 meV per formula unit at most."], "energy_over_the_polar_phase_meV_per_formula_unit": {"monoclinic (P2₁/c)": {"r²SCAN+rVV10": -31.9, "r²SCAN": -48.0, "PBEsol": -50.0, "LDA": -36.9, "HSE06": -59.7, "methods_agree_on_the_sign": "yes"}, "antipolar orthorhombic (Pbca)": {"r²SCAN+rVV10": -13.2, "r²SCAN": -8.8, "PBEsol": -10.5, "LDA": -12.9, "HSE06": -5.9, "methods_agree_on_the_sign": "yes"}, "tetragonal (P4₂/nmc)": {"r²SCAN+rVV10": 26.2, "r²SCAN": 29.4, "PBEsol": 24.9, "LDA": 9.6, "HSE06": 30.2, "methods_agree_on_the_sign": "yes"}}, "lowest_of_these": {"r²SCAN+rVV10": "monoclinic", "r²SCAN": "monoclinic", "PBEsol": "monoclinic", "LDA": "monoclinic", "HSE06": "monoclinic"}, "changes": {"from": "ZrO2, stress-free", "the monoclinic (P2₁/c) phase's energy over the polar phase's, in meV per formula unit": {"r²SCAN+rVV10": 2.3, "r²SCAN": 2.4, "PBEsol": 2.7, "LDA": 2.6, "HSE06": 3.0, "methods_agree_on_the_sign": "yes"}, "the antipolar orthorhombic (Pbca) phase's energy over the polar phase's, in meV per formula unit": {"r²SCAN+rVV10": 0.6, "r²SCAN": 1.2, "PBEsol": 0.7, "LDA": 0.3, "HSE06": 1.5, "methods_agree_on_the_sign": "too close to tell"}, "the tetragonal (P4₂/nmc) phase's energy over the polar phase's, in meV per formula unit": {"r²SCAN+rVV10": -0.6, "r²SCAN": -1.0, "PBEsol": -1.1, "LDA": -0.5, "HSE06": -1.5, "methods_agree_on_the_sign": "too close to tell"}, "the polar phase's gap, in eV": {"r²SCAN+rVV10": -0.17, "r²SCAN": -0.16, "PBEsol": -0.27, "LDA": -0.25, "HSE06": -0.19, "methods_agree_on_the_sign": "yes"}, "the polar phase's last filled and first empty levels, in eV": {"HSE06": [0.0, -0.19]}}, "phases": {"polar orthorhombic (Pca2₁)": {"search": "PET-MAD relaxed 51 starts, of which 51 kept this phase, and r²SCAN+rVV10 refined 2.", "r²SCAN+rVV10": {"a_b_c_A": [5.273, 5.059, 5.083], "volume_per_cation_site_A3": 33.89, "by_element": {"Sn": {"coordination": 6.5, "bond_A": 2.116, "bader_charge_e": 2.6}, "Zr": {"coordination": 6.7, "bond_A": 2.146, "bader_charge_e": 2.69}, "O": {"coordination": 3.4, "bond_A": 2.144, "bader_charge_e": -1.34}}, "mean_anion_shifts_from_fluorite_A": {"tetragonal_along_a": 0.36, "polar_along_c": 0.284, "antipolar_along_c": 0.281}, "rms_shift_from_the_pure_phase_A": 0.03}, "r²SCAN": {"a_b_c_A": [5.29, 5.07, 5.098]}, "PBEsol": {"a_b_c_A": [5.26, 5.05, 5.072]}, "LDA": {"a_b_c_A": [5.215, 5.015, 5.032]}, "gap_eV": {"r²SCAN+rVV10": 4.23, "r²SCAN": 4.24, "PBEsol": 3.6, "LDA": 3.65, "HSE06": 5.33}}, "monoclinic (P2₁/c)": {"search": "PET-MAD relaxed 51 starts, of which 51 kept this phase, and r²SCAN+rVV10 refined 2.", "r²SCAN+rVV10": {"a_b_c_A": [5.293, 5.127, 5.227], "angles_deg": [90.0, 90.0, 99.1], "volume_per_cation_site_A3": 35.02, "by_element": {"Sn": {"coordination": 6.5, "bond_A": 2.116, "bader_charge_e": 2.6}, "Zr": {"coordination": 6.7, "bond_A": 2.142, "bader_charge_e": 2.68}, "O": {"coordination": 3.4, "bond_A": 2.142, "bader_charge_e": -1.34}}}, "r²SCAN": {"a_b_c_A": [5.336, 5.153, 5.218], "angles_deg": [90.0, 90.0, 99.3]}, "PBEsol": {"a_b_c_A": [5.299, 5.127, 5.207], "angles_deg": [90.0, 90.0, 99.5]}, "LDA": {"a_b_c_A": [5.243, 5.085, 5.179], "angles_deg": [90.0, 90.0, 99.4]}, "gap_eV": {"r²SCAN+rVV10": 4.05, "r²SCAN": 4.04, "PBEsol": 3.44, "LDA": 3.48, "HSE06": 5.11}, "last_filled_and_first_empty_levels'_shifts_from_the_polar_phase_eV": {"HSE06": [0.01, -0.21]}}, "antipolar orthorhombic (Pbca)": {"search": "PET-MAD relaxed 51 starts, of which 51 kept this phase, and r²SCAN+rVV10 refined 2.", "r²SCAN+rVV10": {"a_b_c_A": [5.258, 5.031, 5.082], "volume_per_cation_site_A3": 33.61, "by_element": {"Sn": {"coordination": 6.9, "bond_A": 2.132, "bader_charge_e": 2.6}, "Zr": {"coordination": 6.8, "bond_A": 2.15, "bader_charge_e": 2.69}, "O": {"coordination": 3.5, "bond_A": 2.147, "bader_charge_e": -1.34}}}, "r²SCAN": {"a_b_c_A": [5.267, 5.044, 5.097]}, "PBEsol": {"a_b_c_A": [5.247, 5.022, 5.071]}, "LDA": {"a_b_c_A": [5.21, 4.986, 5.031]}, "gap_eV": {"r²SCAN+rVV10": 4.24, "r²SCAN": 4.21, "PBEsol": 3.64, "LDA": 3.69, "HSE06": 5.34}, "last_filled_and_first_empty_levels'_shifts_from_the_polar_phase_eV": {"HSE06": [-0.12, -0.11]}}, "tetragonal (P4₂/nmc)": {"search": "PET-MAD relaxed 51 starts, of which 51 kept this phase, and r²SCAN+rVV10 refined 5.", "r²SCAN+rVV10": {"a_b_c_A": [5.208, 5.082, 5.082], "volume_per_cation_site_A3": 33.62, "by_element": {"Sn": {"coordination": 5.2, "bond_A": 2.053, "bader_charge_e": 2.58}, "Zr": {"coordination": 6.6, "bond_A": 2.154, "bader_charge_e": 2.7}, "O": {"coordination": 3.3, "bond_A": 2.152, "bader_charge_e": -1.35}}, "rms_shift_from_the_pure_phase_A": 0.05, "share_of_Hf_and_Zr_with_eight_bonds_of_those_that_vacancies_allow": 1}, "r²SCAN": {"a_b_c_A": [5.234, 5.093, 5.093]}, "PBEsol": {"a_b_c_A": [5.184, 5.07, 5.07]}, "LDA": {"a_b_c_A": [5.115, 5.033, 5.033]}, "gap_eV": {"r²SCAN+rVV10": 4.64, "r²SCAN": 4.64, "PBEsol": 4.03, "LDA": 4.05, "HSE06": 5.75}, "last_filled_and_first_empty_levels'_shifts_from_the_polar_phase_eV": {"HSE06": [-0.2, 0.23]}}, "non-polar orthorhombic (Pbcn)": {"search": "PET-MAD relaxed 51 starts, of which 51 kept this phase, and r²SCAN+rVV10 refined 2.", "not_found": "In r²SCAN+rVV10 it relaxed to a structure nearer to the tetragonal phase. It ended 0.05 Å rms from the pure tetragonal phase, with 0 atoms over 0.7 Å from its sites, and 2% of the way to the polar phase. That end lies at +26.2 meV per formula unit from the polar phase."}}, "r²SCAN+rVV10_structure_of_the_polar_phase": {"cell_A": [[10.545, 0.0, 0.0], [0.0, 10.118, 0.0], [0.0, 0.0, 10.166]], "fractional_positions": {"Sn": "0.0192 0.0061 0.0055", "Zr": "0.0154 0.0086 0.4988; 0.9852 0.2414 0.2490; 0.9834 0.2408 0.7497; 0.0149 0.5088 0.9994; 0.0148 0.5081 0.5008; 0.9842 0.7400 0.2506; 0.9848 0.7434 0.7502; 0.2364 0.0080 0.2510; 0.2332 0.0088 0.7499; 0.2653 0.2422 0.0001; 0.2655 0.2418 0.5000; 0.2345 0.5083 0.2503; 0.2340 0.5087 0.7496; 0.2651 0.7408 0.0003; 0.2653 0.7414 0.5002; 0.5145 0.0088 0.9996; 0.5155 0.0086 0.5001; 0.4853 0.2415 0.2499; 0.4842 0.2420 0.7496; 0.5154 0.5091 0.9992; 0.5154 0.5086 0.5001; 0.4849 0.7410 0.2501; 0.4843 0.7420 0.7498; 0.7346 0.0076 0.2490; 0.7347 0.0091 0.7498; 0.7647 0.2415 0.9982; 0.7656 0.2413 0.4987; 0.7346 0.5076 0.2495; 0.7350 0.5093 0.7501; 0.7649 0.7434 0.0007; 0.7654 0.7417 0.5000", "O": "0.1343 0.1421 0.1255; 0.1166 0.1446 0.3755; 0.1340 0.1449 0.6262; 0.1118 0.1414 0.8772; 0.0665 0.4095 0.1800; 0.1837 0.4103 0.4311; 0.0659 0.4103 0.6809; 0.1831 0.4094 0.9300; 0.1340 0.6437 0.1258; 0.1156 0.6435 0.3760; 0.1339 0.6445 0.6258; 0.1155 0.6440 0.8756; 0.0663 0.9088 0.1827; 0.1841 0.9101 0.4306; 0.0660 0.9104 0.6791; 0.1825 0.9097 0.9316; 0.3846 0.1061 0.1259; 0.3664 0.1061 0.3759; 0.3838 0.1061 0.6256; 0.3639 0.1072 0.8755; 0.3158 0.3393 0.1812; 0.4338 0.3401 0.4306; 0.3162 0.3406 0.6805; 0.4333 0.3404 0.9309; 0.3840 0.6056 0.1256; 0.3658 0.6060 0.3756; 0.3840 0.6064 0.6255; 0.3654 0.6060 0.8756; 0.3164 0.8396 0.1810; 0.4337 0.8400 0.4307; 0.3153 0.8401 0.6813; 0.4321 0.8407 0.9302; 0.6349 0.1434 0.1252; 0.6161 0.1436 0.3751; 0.6341 0.1445 0.6252; 0.6135 0.1442 0.8754; 0.5665 0.4096 0.1799; 0.6833 0.4095 0.4299; 0.5662 0.4107 0.6808; 0.6834 0.4108 0.9299; 0.6340 0.6437 0.1255; 0.6160 0.6435 0.3754; 0.6343 0.6441 0.6255; 0.6153 0.6449 0.8755; 0.5661 0.9095 0.1801; 0.6836 0.9100 0.4302; 0.5655 0.9101 0.6803; 0.6823 0.9105 0.9307; 0.8864 0.1034 0.1206; 0.8661 0.1059 0.3728; 0.8840 0.1062 0.6233; 0.8617 0.1100 0.8723; 0.8163 0.3373 0.1810; 0.9340 0.3397 0.4298; 0.8161 0.3412 0.6789; 0.9323 0.3424 0.9293; 0.8838 0.6047 0.1259; 0.8655 0.6053 0.3761; 0.8845 0.6070 0.6262; 0.8656 0.6098 0.8760; 0.8157 0.8384 0.1821; 0.9338 0.8397 0.4309; 0.8160 0.8406 0.6804; 0.9327 0.8442 0.9317"}}, "run_times": ["one phase's search with PET-MAD, and its r²SCAN+rVV10 relaxations in our DFT code, 10 runs (96 atoms): 79 to 754 s each on 8 vCPUs (AMD EPYC, Intel Xeon).", "tighter r²SCAN+rVV10 relaxations of the phases in our DFT code, 4 runs (96 atoms): 98 to 247 s each on 8 vCPUs (Intel Xeon).", "r²SCAN+rVV10 single points in our DFT code, with a search for lower electronic states and Bader charges (96 atoms): 997 s on 16 vCPUs (Intel Xeon).", "the phases, bands and saddle relaxed again in r²SCAN, in our DFT code, with steps from PET-MAD (96 atoms): 5,454 s on 8 vCPUs (Intel Xeon).", "tighter r²SCAN relaxations of the phases in our DFT code (96 atoms): 816 s on 8 vCPUs (Intel Xeon).", "r²SCAN single points in our DFT code, with a search for lower electronic states (96 atoms): 752 s on 8 vCPUs (Intel Xeon).", "the phases, bands and saddle relaxed again in PBEsol, in our DFT code, with steps from PET-MAD (96 atoms): 895 s on 8 vCPUs (AMD EPYC).", "tighter PBEsol relaxations of the phases in our DFT code (96 atoms): 388 s on 8 vCPUs (Intel Xeon).", "PBEsol single points in our DFT code, with a search for lower electronic states (96 atoms): 170 s on 16 vCPUs (Intel Xeon).", "the phases, bands and saddle relaxed again in LDA, in our DFT code, with steps from PET-MAD (96 atoms): 2,737 s on 8 vCPUs (AMD EPYC).", "tighter LDA relaxations of the phases in our DFT code (96 atoms): 188 s on 8 vCPUs (Intel Xeon).", "LDA single points in our DFT code, with a search for lower electronic states (96 atoms): 90 s on 16 vCPUs (Intel Xeon).", "HSE06 single points in our DFT code, with a search for lower electronic states (96 atoms): 2,199 s on 16 vCPUs (Intel Xeon).", "r²SCAN+rVV10 single points in our DFT code, with a search for lower electronic states (96 atoms): 67 s on 16 vCPUs (AMD EPYC).", "HSE06 single points in our DFT code, with a search for lower electronic states (96 atoms): 69 s on one H100."]}